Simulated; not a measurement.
{"formula": "Bi3ScO6", "space_group": "P2_1/c", "property": "infrared spectrum", "method": {"name": "r²SCAN, from the harmonic vibrations at Γ and the Born charges", "program": "dft", "known_error": "In our tests of r²SCAN on 200 measured infrared and Raman lines of 41 crystals, half of the frequencies were within 1.6% and nine in ten within 7%, soft ones worst, but no intensity was compared with a measurement."}, "notes": ["By symmetry, the optical modes are 12Ag + 12Bg, seen in Raman spectra alone; and 17Au + 16Bu, seen in infrared spectra alone.", "Only a few kinds of bond are examined in naming a mode's motion, so it may also stretch others.", "The lines are at their harmonic, transverse frequencies. Stability away from Γ wasn't calculated. Intensities are areas, averaged over directions and for a mole of the formula as it's written. A relative one has the largest as 100, and is null where symmetry forbids the line. Brackets give the direction of the field that is absorbed. Only the main shares of the kinetic energy are given.", "The values leave out spin–orbit coupling.", "The remaining notes are on the crystal's structure and ground state.", "With spin–orbit coupling a gap in r²SCAN is usually too narrow, so it needn't be nearer the real one than the gap without."], "caution": "Some of these results are doubtful; see the notes after them.", "values": {"infrared_active_lines": 33, "strongest_line_cm-1": 313, "its_intensity_km_per_mol": 2217, "total_intensity_km_per_mol": 12499, "highest_polar_longitudinal_frequency_cm-1": 596, "lines": [{"frequency_cm-1": 21, "symmetry": "Bu (⊥ b)", "relative_intensity": 10, "raman_active": false, "kinetic_energy": "Bi 84%"}, {"frequency_cm-1": 21, "symmetry": "Au (∥ b)", "relative_intensity": 0, "raman_active": false, "kinetic_energy": "Bi 67%, O 29%"}, {"frequency_cm-1": 55, "symmetry": "Au (∥ b)", "relative_intensity": 0, "raman_active": false, "kinetic_energy": "Bi 58%, O 37%"}, {"frequency_cm-1": 67, "symmetry": "Bu (⊥ b)", "relative_intensity": 15, "raman_active": false, "kinetic_energy": "Bi 48%, O 46%"}, {"frequency_cm-1": 75, "symmetry": "Au (∥ b)", "relative_intensity": 0, "raman_active": false, "kinetic_energy": "Bi 82%, O 18%"}, {"frequency_cm-1": 76, "symmetry": "Ag", "relative_intensity": null, "raman_active": true, "kinetic_energy": "Bi 84%, O 16%"}, {"frequency_cm-1": 88, "symmetry": "Ag", "relative_intensity": null, "raman_active": true, "kinetic_energy": "Bi 98%"}, {"frequency_cm-1": 88, "symmetry": "Bg", "relative_intensity": null, "raman_active": true, "kinetic_energy": "Bi 91%"}, {"frequency_cm-1": 95, "symmetry": "Au (∥ b)", "relative_intensity": 0, "raman_active": false, "kinetic_energy": "Bi 87%"}, {"frequency_cm-1": 96, "symmetry": "Au (∥ b)", "relative_intensity": 5, "raman_active": false, "kinetic_energy": "Bi 83%"}, {"frequency_cm-1": 96, "symmetry": "Bu (⊥ b)", "relative_intensity": 9, "raman_active": false, "kinetic_energy": "Bi 74%"}, {"frequency_cm-1": 104, "symmetry": "Bg", "relative_intensity": null, "raman_active": true, "kinetic_energy": "Bi 91%"}, {"frequency_cm-1": 111, "symmetry": "Bg", "relative_intensity": null, "raman_active": true, "kinetic_energy": "Bi 97%"}, {"frequency_cm-1": 113, "symmetry": "Bu (⊥ b)", "relative_intensity": 3, "raman_active": false, "kinetic_energy": "Bi 94%"}, {"frequency_cm-1": 116, "symmetry": "Ag", "relative_intensity": null, "raman_active": true, "kinetic_energy": "Bi 94%"}, {"frequency_cm-1": 119, "symmetry": "Au (∥ b)", "relative_intensity": 8, "raman_active": false, "kinetic_energy": "Bi 57%, O 34%"}, {"frequency_cm-1": 127, "symmetry": "Bu (⊥ b)", "relative_intensity": 23, "raman_active": false, "kinetic_energy": "Bi 71%, O 27%"}, {"frequency_cm-1": 145, "symmetry": "Au (∥ b)", "relative_intensity": 0, "raman_active": false, "kinetic_energy": "O 76%, Bi 22%"}, {"frequency_cm-1": 161, "symmetry": "Au (∥ b)", "relative_intensity": 27, "raman_active": false, "kinetic_energy": "O 81%"}, {"frequency_cm-1": 163, "symmetry": "Bu (⊥ b)", "relative_intensity": 45, "raman_active": false, "kinetic_energy": "O 78%, Bi 17%"}, {"frequency_cm-1": 173, "symmetry": "Au (∥ b)", "relative_intensity": 31, "raman_active": false, "kinetic_energy": "O 69%, Sc 18%", "motion": "stretches Bi–O"}, {"frequency_cm-1": 183, "symmetry": "Bu (⊥ b)", "relative_intensity": 6, "raman_active": false, "kinetic_energy": "O 90%"}, {"frequency_cm-1": 208, "symmetry": "Bu (⊥ b)", "relative_intensity": 32, "raman_active": false, "kinetic_energy": "O 70%, Sc 21%"}, {"frequency_cm-1": 212, "symmetry": "Ag", "relative_intensity": null, "raman_active": true, "kinetic_energy": "O 90%"}, {"frequency_cm-1": 214, "symmetry": "Bg", "relative_intensity": null, "raman_active": true, "kinetic_energy": "O 92%"}, {"frequency_cm-1": 233, "symmetry": "Bu (⊥ b)", "relative_intensity": 3, "raman_active": false, "kinetic_energy": "O 79%, Sc 16%", "motion": "stretches Bi–O"}, {"frequency_cm-1": 242, "symmetry": "Au (∥ b)", "relative_intensity": 0, "raman_active": false, "kinetic_energy": "Sc 63%, O 30%"}, {"frequency_cm-1": 245, "symmetry": "Ag", "relative_intensity": null, "raman_active": true, "kinetic_energy": "O 96%"}, {"frequency_cm-1": 259, "symmetry": "Bg", "relative_intensity": null, "raman_active": true, "kinetic_energy": "O 99%"}, {"frequency_cm-1": 264, "symmetry": "Bu (⊥ b)", "relative_intensity": 2, "raman_active": false, "kinetic_energy": "Sc 66%, O 28%"}, {"frequency_cm-1": 266, "symmetry": "Ag", "relative_intensity": null, "raman_active": true, "kinetic_energy": "O 97%"}, {"frequency_cm-1": 276, "symmetry": "Au (∥ b)", "relative_intensity": 6, "raman_active": false, "kinetic_energy": "O 50%, Sc 47%"}, {"frequency_cm-1": 281, "symmetry": "Au (∥ b)", "relative_intensity": 75, "raman_active": false, "kinetic_energy": "Sc 63%, O 33%", "motion": "stretches Sc–O"}, {"frequency_cm-1": 282, "symmetry": "Bu (⊥ b)", "relative_intensity": 37, "raman_active": false, "kinetic_energy": "Sc 75%, O 21%"}, {"frequency_cm-1": 283, "symmetry": "Bg", "relative_intensity": null, "raman_active": true, "kinetic_energy": "O 98%"}, {"frequency_cm-1": 295, "symmetry": "Bu (⊥ b)", "relative_intensity": 14, "raman_active": false, "kinetic_energy": "Sc 46%, O 44%", "motion": "stretches Sc–O"}, {"frequency_cm-1": 297, "symmetry": "Au (∥ b)", "relative_intensity": 5, "raman_active": false, "kinetic_energy": "O 51%, Sc 37%"}, {"frequency_cm-1": 313, "symmetry": "Bu (⊥ b)", "relative_intensity": 100, "raman_active": false, "kinetic_energy": "O 71%, Sc 27%", "motion": "stretches Bi–O and Sc–O"}, {"frequency_cm-1": 325, "symmetry": "Au (∥ b)", "relative_intensity": 2, "raman_active": false, "kinetic_energy": "O 77%, Sc 21%", "motion": "stretches Sc–O and Bi–O"}, {"frequency_cm-1": 349, "symmetry": "Bg", "relative_intensity": null, "raman_active": true, "kinetic_energy": "O 98%", "motion": "stretches Bi–O"}, {"frequency_cm-1": 358, "symmetry": "Ag", "relative_intensity": null, "raman_active": true, "kinetic_energy": "O 100%", "motion": "stretches Bi–O"}, {"frequency_cm-1": 374, "symmetry": "Au (∥ b)", "relative_intensity": 4, "raman_active": false, "kinetic_energy": "O 96%", "motion": "stretches Bi–O"}, {"frequency_cm-1": 374, "symmetry": "Bu (⊥ b)", "relative_intensity": 27, "raman_active": false, "kinetic_energy": "O 96%", "motion": "stretches Bi–O"}, {"frequency_cm-1": 385, "symmetry": "Bu (⊥ b)", "relative_intensity": 35, "raman_active": false, "kinetic_energy": "O 96%", "motion": "stretches Bi–O and Sc–O"}, {"frequency_cm-1": 391, "symmetry": "Bg", "relative_intensity": null, "raman_active": true, "kinetic_energy": "O 98%", "motion": "stretches Bi–O"}, {"frequency_cm-1": 394, "symmetry": "Ag", "relative_intensity": null, "raman_active": true, "kinetic_energy": "O 100%", "motion": "stretches Bi–O and Sc–O"}, {"frequency_cm-1": 402, "symmetry": "Bg", "relative_intensity": null, "raman_active": true, "kinetic_energy": "O 99%", "motion": "stretches Bi–O"}, {"frequency_cm-1": 411, "symmetry": "Ag", "relative_intensity": null, "raman_active": true, "kinetic_energy": "O 99%", "motion": "stretches Bi–O and Sc–O"}, {"frequency_cm-1": 411, "symmetry": "Au (∥ b)", "relative_intensity": 0, "raman_active": false, "kinetic_energy": "O 96%", "motion": "stretches Bi–O"}, {"frequency_cm-1": 432, "symmetry": "Ag", "relative_intensity": null, "raman_active": true, "kinetic_energy": "O 97%", "motion": "stretches Bi–O"}, {"frequency_cm-1": 454, "symmetry": "Ag", "relative_intensity": null, "raman_active": true, "kinetic_energy": "O 98%", "motion": "stretches Bi–O"}, {"frequency_cm-1": 495, "symmetry": "Au (∥ b)", "relative_intensity": 27, "raman_active": false, "kinetic_energy": "O 89%", "motion": "stretches Bi–O"}, {"frequency_cm-1": 496, "symmetry": "Bg", "relative_intensity": null, "raman_active": true, "kinetic_energy": "O 98%", "motion": "stretches Bi–O"}, {"frequency_cm-1": 511, "symmetry": "Bu (⊥ b)", "relative_intensity": 7, "raman_active": false, "kinetic_energy": "O 97%", "motion": "stretches Bi–O"}, {"frequency_cm-1": 517, "symmetry": "Bg", "relative_intensity": null, "raman_active": true, "kinetic_energy": "O 98%", "motion": "stretches Bi–O"}, {"frequency_cm-1": 545, "symmetry": "Ag", "relative_intensity": null, "raman_active": true, "kinetic_energy": "O 100%", "motion": "stretches Bi–O and Sc–O"}, {"frequency_cm-1": 558, "symmetry": "Bg", "relative_intensity": null, "raman_active": true, "kinetic_energy": "O 98%", "motion": "stretches Bi–O and Sc–O"}]}, "structure": {"cell": {"a": 5.677, "b": 6.205, "c": 10, "beta": 123.83}, "sites": [["Bi", "2a", 0, 0, 0], ["Bi", "4e", 0.2321, 0.0329, 0.7446], ["Sc", "2d", 0.5, 0, 0.5], ["O", "4e", 0.1209, 0.1641, 0.4425], ["O", "4e", 0.2793, 0.6994, 0.4275], ["O", "4e", 0.4105, 0.0567, 0.2653]], "relaxed_in": "r²SCAN", "starting_structure": "a calculated one from the Alexandria database"}, "ground_state": {"method": "r²SCAN", "program": "dft", "energy_above_hull_meV_per_atom": 72, "magnetic_order": "none"}, "notes_on_the_results": {"notes": ["The Born charges, as means over directions and each element's atoms, are 4.49 for Bi, 4.42 for Sc and −2.98 for O. A line's dipole needn't follow from the mean Born charges, since their principal values run from 3.56 to 5.47 for Bi and from −3.96 to −1.77 for O.", "The polar mode at 21 cm⁻¹ is so soft that a small error in the forces would move it far.", "The remaining notes are on the crystal's structure and ground state.", "Another structure of this formula, one from Alexandria in space group R-3, lies 13 meV per atom below the crystal.", "Without spin–orbit coupling, a wide gap in r²SCAN of an oxide of Bi is typically within about 10% of the measured edge of absorption."]}, "run_times": {"this_property": ["r²SCAN DFPT Γ-point phonons, permittivity and Born charges with their ground state (20 atoms, 60 k-points, further k-points of its own for the field's response): 66 s on 16 vCPUs (AMD EPYC).", "r²SCAN DFPT Γ-point phonons with their ground state (20 atoms, 200 k-points): 6.1 min on 16 vCPUs (Intel Xeon).", "Together these used 1.9 vCPU-hours."]}}